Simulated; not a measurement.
{"material": "amorphous Sb₁₅Se₅₁S₃₄", "nominal_atomic_percent": {"S": 34.0, "Sb": 15.0, "Se": 51.0}, "how_its_cells_were_made": "A learned potential (a NEP) cooled 6 melts of about 100 atoms (starting temperature 1200 K) at 0.7 K/ps, under 0.3 GPa, and another, PET-MAD, annealed them. VASP, in r²SCAN+rVV10 without spin, then relaxed each glass's atoms and volume at 0 K. The melts were cooled under a load, which was chosen to bring six trial glasses near their measured densities. So fast a quench leaves more disorder than a real glass has, and the composition may really crystallise or unmix.", "cell": "Number 2 of 6. One cell's values scatter about the glass's.", "atoms_in_the_cell": {"S": 34, "Sb": 16, "Se": 52}, "structure": {"method": "A learned potential's quench, last relaxed in r²SCAN+rVV10 by our DFT code.", "cubic_cell_side_angstrom": 14.418, "positions_angstrom": {"S": [[6.83, 12.15, 13.82], [6.68, 10.97, 3.45], [4.53, 0.88, 9.2], [12.41, 12.97, 4.9], [1.47, 8.76, 10.9], [12.99, 12.04, 1.94], [9.67, 3.7, 13.57], [4.11, 4.16, 7.87], [0.84, 6.64, 8.44], [0.74, 11.0, 4.4], [2.79, 2.13, 12.09], [1.9, 10.43, 1.01], [12.6, 8.7, 12.3], [2.03, 12.9, 8.94], [4.75, 7.98, 3.63], [8.87, 0.51, 12.0], [3.49, 9.54, 3.77], [0.69, 11.04, 13.87], [5.85, 3.07, 0.39], [14.4, 7.94, 9.8], [9.37, 0.42, 5.98], [6.78, 5.3, 12.67], [3.85, 14.04, 14.16], [2.31, 3.45, 10.61], [7.96, 6.46, 1.76], [9.14, 11.35, 5.81], [10.95, 8.22, 1.5], [11.0, 9.74, 11.65], [10.53, 9.08, 7.61], [0.03, 1.09, 7.76], [2.76, 6.34, 5.78], [6.2, 0.36, 2.45], [10.32, 1.15, 10.77], [0.67, 11.74, 7.96]], "Sb": [[7.76, 13.11, 4.66], [10.73, 1.03, 3.13], [6.79, 1.69, 8.58], [10.76, 5.91, 13.27], [11.25, 11.27, 3.58], [5.0, 5.38, 5.93], [9.48, 3.64, 11.07], [7.75, 1.62, 0.92], [2.47, 8.17, 7.4], [5.41, 13.15, 12.06], [7.79, 9.42, 4.95], [4.05, 0.48, 6.86], [5.04, 12.36, 1.12], [11.22, 13.61, 6.95], [4.23, 1.58, 1.55], [11.49, 12.84, 0.12]], "Se": [[1.22, 2.59, 4.23], [13.4, 5.63, 3.43], [13.23, 5.19, 13.88], [10.28, 5.16, 5.58], [1.04, 0.26, 3.54], [11.38, 0.99, 0.55], [3.65, 11.22, 11.72], [6.16, 7.39, 7.94], [5.95, 9.54, 6.84], [7.16, 11.85, 10.25], [6.12, 1.76, 5.98], [8.56, 4.79, 7.11], [13.39, 3.36, 4.15], [0.62, 0.28, 1.06], [3.91, 10.08, 0.15], [13.25, 9.85, 14.17], [1.83, 7.38, 12.71], [9.2, 9.51, 1.73], [7.79, 8.08, 0.32], [3.77, 11.57, 9.38], [4.11, 7.35, 12.9], [0.08, 3.44, 10.53], [4.49, 3.63, 3.85], [12.31, 9.0, 4.61], [11.66, 4.98, 10.93], [12.5, 1.5, 6.8], [3.23, 13.95, 3.64], [7.13, 1.75, 11.46], [10.16, 6.1, 1.96], [0.33, 2.43, 0.36], [3.01, 5.0, 2.61], [12.46, 9.75, 6.82], [13.12, 13.81, 12.71], [1.8, 12.04, 5.97], [1.35, 8.87, 4.34], [2.44, 3.26, 13.98], [5.93, 4.17, 9.08], [14.08, 1.22, 9.92], [14.2, 6.27, 1.3], [11.75, 11.27, 10.14], [8.11, 5.99, 11.06], [9.27, 13.39, 2.47], [13.64, 12.09, 11.18], [4.29, 7.71, 9.29], [8.92, 2.92, 2.87], [7.36, 13.08, 8.34], [9.4, 2.96, 8.31], [5.5, 12.59, 6.87], [11.04, 7.17, 8.67], [4.33, 6.76, 1.79], [12.05, 5.86, 7.05], [4.73, 5.23, 11.91]]}}, "density": {"method": "The volume that VASP's r²SCAN+rVV10 gave after the learned potential's quench.", "known_error": "It was about 4% under the measured density in 32 chalcogenide glasses and films.", "g_per_cm3": 3.96}, "thermal_conductivity": {"method": "Calculated by the harmonic theory of Allen and Feldman, in r²SCAN+rVV10 without spin, by our plane-wave PAW DFT code. That relaxed the cell's atoms again at its volume, to 0.003 eV/Å, and found its force constants by perturbation theory, at 300 eV and Γ. They were interpolated to 4×4×4 wavevectors. The long-ranged forces of the Born charges are left out in this cell, where the filled and empty levels at that k-point, which may be a defect's, lie within 0.5 eV, and the levels there are smeared by 0.05 eV. A mode's diffusivity sums its couplings to the others by the heat flux, and we gave that sum's delta function a Gaussian's standard deviation of 0.4 meV, which is four spacings of the lower half of the modes. The modes have Bose–Einstein statistics, and the structure is frozen at every temperature. Anharmonicity, the long free paths of sound waves, any electrons' heat and a film's interfaces are left out.", "known_error": "It usually reads low, and it failed its check on changes. For about 35 chalcogenide glasses and films at room temperature, it gave a median of about 0.75 of the measured value, and 0.6 to 1.15 for eight in ten. Most bulk selenides read about 0.7, as did Ge₂Sb₂Te₅, the best-measured film, while one laboratory's films and two Te-rich glasses mostly read high. It followed the changes among bulk Ge–Ga–Se glasses, but among like tellurides it did worse than assuming none. Other temperatures are unchecked, and many such glasses soften or crystallise below 600 K.", "at_300_k_w_per_m_k": 0.133, "along_x_y_and_z_at_300_k_w_per_m_k": [0.126, 0.12, 0.152], "by_temperature_w_per_m_k": {"100 K": 0.123, "150 K": 0.128, "200 K": 0.131, "250 K": 0.132, "300 K": 0.133, "400 K": 0.133, "500 K": 0.134, "600 K": 0.134}}, "run_times": ["r²SCAN+rVV10 relaxation, perturbation theory and Allen–Feldman sums in our DFT code (102 atoms): 906 s on 16 vCPUs (AMD EPYC)."]}